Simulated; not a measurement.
{"defect": "F in place of O", "place": "2.5 Å from the electrode's outer plane at interface 1", "stack": "amorphous Al₂O₃ between Pt(111) electrodes", "series": ["F in place of O, in a stack of amorphous Al₂O₃ between Pt(111) electrodes, by its depth", "Impurities in place of O at interface 1, in a stack of amorphous Al₂O₃ between Pt(111) electrodes, by the element", "F in place of O at the interface, for amorphous Al₂O₃ between electrodes, by the electrode"], "model": "The clean cell has 220 atoms and an area of 101 Å², with sides of 10.0 and 10.0 Å. It repeats the electrode and the oxide with no vacuum, so it's a shorted capacitor with two interfaces, whose outer planes of metal are 18.4 Å apart. The electrode is 5 atomic planes of fcc Pt(111). It has r²SCAN's lattice. The oxide has its exact formula, with no further oxygen for the electrode. So thin a glass lies partly in layers along the electrodes. In r²SCAN this glass's bands lie about 0.5 eV lower in its middle than near its faces, which a charged defect feels, and which the given edges average out. The learned potential PET-MAD melted the oxide and cooled it over 19 ps to its bulk's density, with springs that kept the electrode whole and the layers from mixing. r²SCAN took the lowest of 3 such stacks, tried 14 local disturbances on it (none of the last round lowered it by over 0.06 eV), and relaxed its atoms and period. It is one model, and a real interface has many structures. A barrier comes from a straight line through the oxide's inner potentials, extended towards the metal, though in a glass they can bend. ", "method": "Plane-wave PAW DFT, with waves that fade out about a cutoff of 510 eV and end at 561, a shifted 2×2×1 k-mesh and 0.2 eV of Gaussian smearing, extrapolated to none. The meta-GGA r²SCAN relaxed all the atoms. The screened hybrid HSE06, the meta-GGA LAK and the GGA PBEsol are single points on its structures. Each functional's last run had a search for lower electronic states, and a free spin unless a note says otherwise. A hybrid gives the oxide the widest gap of these, and is the least suited to the metal. The learned potential PET-MAD relaxed 13 starts at this site. r²SCAN relaxed 3 of the resulting forms. Before r²SCAN's lowest form was chosen, another learned potential relaxed 64 distortions of the best so far, and r²SCAN relaxed 1 of the new forms that it gave. The lattice is the clean stack's. Every formation energy includes r²SCAN's step to a 4×4×1 mesh, which is +0.02 eV. The oxide's band edges are its bulk's in the same functional, lined up by the potential at its inner atoms. A glass's lie in the tails of its bands. The cell is neutral, so any charge on the defect comes from the electrodes, whose Fermi level sets it. Every value is for this cell's 9.9 × 10¹³ defects per cm², with no correction to a lone defect. Inside the oxide that density favours smaller charges, lowers a positive defect's levels and raises a negative one's. No value has vibrations or temperature.", "known_errors": "Against 10 measured barriers for electrons, in stacks with stoichiometric interfaces, HSE06 was 1.34 eV off on average (42% of their size), mostly too low. That failed our check, as it did no better between like cases than predicting no change. Against 8 measured barriers for electrons, in stacks with oxidised interfaces, HSE06 was 0.80 eV off on average (25% of their size), mostly too low. That failed our check, as it did no better between like cases than predicting no change. A defect's shift of the barrier had the measured sign in 9 of 9 cases in HSE06, as a median over sites, though 7 of those medians were under 0.1 eV. No formation energy or size of a shift was checked. Where this model's barriers differ from a real gate's, a defect inside the oxide can take another charge there, and its energy differs by about its charge times that. In r²SCAN, doubling the cell's area (at one k-point) lowered the formation energies of charged defects inside the oxide by 0.07 to 0.21 eV in HfO₂ (four cases, averaging 3.5% of their mean size) and by 0.4 to 0.5 eV in SiO₂ (three, 23%). It moved two in amorphous Al₂O₃ by −0.1 and +0.7 eV, the second of which had rebuilt the small cell's glass, and two at an interface by up to 0.06 eV. A harder search, from other random starts, agreed within 0.02 eV in 22 of 23 sampled cases, and lowered one O vacancy in a glass by 1.4 eV (23%). Both used only PET-MAD. Further starts from another learned potential lowered 5 of 50 cases by over 0.1 eV, by a median of 0.4 eV (19%) and up to 4.8, and the method says whether this case had those. No search annealed, so a lower form can still be missed, above all in a glass.", "notes": ["With a free spin HSE06 makes a false magnet of this electrode (0.50 μB on its average atom), so its values here have no spin.", "With a free spin LAK makes a false magnet of this electrode (0.47 μB on its average atom), so its values here have no spin."], "conventions": "A formation energy exchanges atoms with F₂ molecules and O₂ molecules. Edges and peaks count from the Fermi level, and the near atoms' places from the defect, with z rising through the oxide from interface 1 to 2. The barrier runs from the Fermi level to the oxide's conduction edge. The bands' shift fades towards a far electrode because the two are shorted. The barrier's shift follows that of the bands back to the nearer interface, and a positive one raises the electrode's effective work function. A peak is one in the density of Kohn–Sham states on the oxide's atoms near the defect, between −5 and +2.8 eV, and isn't a charge transition level. An orbital of both spins that lay wholly on those atoms would count as two states.", "the_site_in_the_clean_stack_in_r²SCAN": [{"atom": "O151", "bonds_angstrom": ["Al 1.86", "Al 1.86", "Pt 2.13"], "bader_charge": -1.46}], "formation_energy_eV": {"HSE06": -1.07, "LAK": -1.01, "r²SCAN": -1.0, "PBEsol": -0.82}, "electron_barrier_of_the_clean_interface_eV": {"HSE06": 3.08, "LAK": 2.68, "r²SCAN": 2.67, "PBEsol": 2.15}, "shift_of_that_barrier_eV": {"HSE06": -0.16, "LAK": -0.17, "r²SCAN": -0.15, "PBEsol": -0.13}, "agreement_of_the_functionals": {"formation_energy": "the same sign in all, with a spread of 0.25 eV, or 26% of its mean size", "shift_of_the_barrier": "the same sign in all, with a spread of 0.04 eV, or 26% of its mean size"}, "relaxed_structure": {"r²SCAN": {"bonds_angstrom": {"F221": {"Al217": 1.88, "Al149": 1.94}}, "largest_move_of_a_host_atom_angstrom": {"within 5 Å": 0.37, "beyond": 0.24}, "near_atoms_angstrom": {"F221": [0.0, 0.0, 0.0], "Al217": [-1.09, -1.21, 0.93], "Al149": [1.48, 1.17, 0.43], "O189": [0.77, 1.21, 2.13], "Al96": [-0.77, 1.91, 1.61], "O180": [0.48, -1.35, 2.21], "Pt73": [-0.37, -0.12, -2.63], "O158": [-1.62, 0.17, 2.2], "O175": [0.22, 2.74, 0.26], "O153": [2.71, -0.1, 0.74], "O183": [-0.51, -2.82, 0.24], "O213": [-2.82, -0.71, -0.03], "O114": [-2.19, 2.06, 0.52], "Al152": [2.15, -1.47, 1.72], "Al173": [0.13, 0.0, 3.38], "Al76": [1.1, -3.23, -0.4], "Pt62": [2.3, 0.54, -2.51]}}}, "other_minima_without_the_electronic_search": {"r²SCAN": [{"eV_higher": 0.6, "bonded_to": "two Al"}]}, "electrons": {"HSE06": {"oxide_edges_nearest_the_defect_in_the_clean_stack_eV": {"valence": -2.38, "conduction": 3.06}, "those_edges_as_the_layer_of_defects_shifts_them_eV": {"valence": -2.51, "conduction": 2.93}, "peaks_that_it_adds_in_that_gap": "none found", "bader_electrons_gained_by_the_electrode": 0.42, "bader_charges": {"F221": -0.93, "Al217": 2.59, "Al149": 2.57}, "their_changes_from_the_clean_stack": {"Al217": 0.01, "Al149": 0.01}, "shift_of_the_oxide's_bands_eV_by_distance_from_that_interface": {"4 Å": -0.13, "7 Å": -0.12, "9 Å": -0.09, "12 Å": -0.06, "15 Å": -0.04}}, "LAK": {"oxide_edges_nearest_the_defect_in_the_clean_stack_eV": {"valence": -1.82, "conduction": 2.66}, "those_edges_as_the_layer_of_defects_shifts_them_eV": {"valence": -1.95, "conduction": 2.53}, "peaks_that_it_adds_in_that_gap": "none found", "bader_electrons_gained_by_the_electrode": 0.44, "bader_charges": {"F221": -0.94, "Al217": 2.61, "Al149": 2.58}, "their_changes_from_the_clean_stack": {"Al217": 0.01, "Al149": 0.0}, "shift_of_the_oxide's_bands_eV_by_distance_from_that_interface": {"4 Å": -0.13, "7 Å": -0.12, "9 Å": -0.09, "12 Å": -0.06, "15 Å": -0.04}}, "r²SCAN": {"oxide_edges_nearest_the_defect_in_the_clean_stack_eV": {"valence": -1.72, "conduction": 2.65}, "those_edges_as_the_layer_of_defects_shifts_them_eV": {"valence": -1.85, "conduction": 2.53}, "peaks_that_it_adds_in_that_gap": "none found", "bader_electrons_gained_by_the_electrode": 0.42, "bader_charges": {"F221": -0.93, "Al217": 2.6, "Al149": 2.58}, "their_changes_from_the_clean_stack": {"Al217": 0.01, "Al149": 0.0}, "spin_on_the_near_atoms_muB": 0.0, "shift_of_the_oxide's_bands_eV_by_distance_from_that_interface": {"4 Å": -0.12, "7 Å": -0.11, "9 Å": -0.08, "12 Å": -0.06, "15 Å": -0.04}}, "PBEsol": {"oxide_edges_nearest_the_defect_in_the_clean_stack_eV": {"valence": -1.48, "conduction": 2.14}, "those_edges_as_the_layer_of_defects_shifts_them_eV": {"valence": -1.58, "conduction": 2.03}, "peaks_that_it_adds_in_that_gap": "none found", "bader_electrons_gained_by_the_electrode": 0.39, "bader_charges": {"F221": -0.92, "Al217": 2.55, "Al149": 2.52}, "their_changes_from_the_clean_stack": {"Al217": 0.01, "Al149": 0.0}, "spin_on_the_near_atoms_muB": 0.0, "shift_of_the_oxide's_bands_eV_by_distance_from_that_interface": {"4 Å": -0.1, "7 Å": -0.09, "9 Å": -0.07, "12 Å": -0.05, "15 Å": -0.03}}}, "run_times": ["search of the defect's forms with the learned potential PET-MAD (220 atoms): 138 s on 16 vCPUs (AMD EPYC).", "relaxation with r²SCAN, 5 runs (220 atoms): 62 to 339 s each on 16 vCPUs (AMD EPYC, AMD EPYC 9755, Intel Xeon).", "single point with r²SCAN, 2 runs (220 atoms): 952 to 1,788 s each on 16 vCPUs (AMD EPYC, Intel Xeon).", "relaxations with a learned potential, and not DFT (220 atoms): 14 s on one shared H100.", "single point with r²SCAN (220 atoms): 96 s on 32 vCPUs (AMD EPYC).", "single point with r²SCAN (220 atoms): 12 s on one H100.", "single point with HSE06, 2 runs (220 atoms): 48 to 254 s each on one H200.", "single point with HSE06 (220 atoms): 52 s on one H100.", "single point with LAK, 2 runs (220 atoms): 263 to 2,318 s each on 16 vCPUs (AMD EPYC).", "single point with LAK (220 atoms): 19 s on one H100.", "single point with PBEsol (220 atoms): 313 s on 16 vCPUs (AMD EPYC).", "single point with PBEsol (220 atoms): 22 s on one H100."]}